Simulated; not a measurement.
{"formula": "Cs2KAcBr6", "space_group": "P2_1/c", "property": "relaxed structure and formation energy", "method": {"name": "r²SCAN+rVV10", "program": "dft", "known_error": "On compounds with a large volume per atom in our tests, it missed measured formation enthalpies by 0.06 eV per atom and volumes by 1.7% on average."}, "notes": ["The values with spin–orbit coupling rest on a further run, with no atom moved. All the others leave it out.", "The hull is built from a list of measured and predicted phases of these elements, in the same method. Most of those were relaxed by a learned potential and then loosely by DFT, which in a few left the potential's cell as it was.", "A label such as Br1 counts that element's sites, in the structure's order.", "The formation energy is relative to bcc Cs, bcc K, fcc Ac and solid Br₂.", "Actinium has no stable isotope, so this crystal is radioactive.", "The gap of a halide in r²SCAN+rVV10 is typically 25 to 35% too narrow, by our tests.", "With spin–orbit coupling a gap in r²SCAN+rVV10 is usually too narrow, so it needn't be nearer the real one than the gap without."], "values": {"formation_energy_eV_per_atom": -2.154, "energy_above_hull_meV_per_atom": 45, "cohesive_energy_eV_per_atom": 3.68, "band_gap_eV": 5.26, "gap_is_direct": false, "least_direct_gap_eV": 5.31, "density_g_per_cm3": 4.0, "volume_Å3_per_atom": 42.03, "magnetic_order": "none", "formation_energy_with_spin_orbit_eV_per_atom": -2.151, "band_gap_with_spin_orbit_eV": 5.16, "least_direct_gap_with_spin_orbit_eV": 5.16, "dimensions_of_bonding": 3, "is_polar": false, "nearest_neighbours_Å": {"Ac–Br": 3.01, "K–Br": 3.16, "Cs–Br": 3.61}, "neighbours": {"Cs": "8 Br at 3.61 to 4.10 Å [1 more Br at 4.62 Å]", "K": "6 Br (2 at 3.16, 2 at 3.20 and 2 at 3.22 Å) [KBr₆ octahedron, angles 85 to 95°]", "Ac": "6 Br (2 at 3.01 and 4 at 3.03 Å) [AcBr₆ octahedron]", "Br1": "1 Ac at 3.03 Å, 1 K at 3.22 Å and 3 Cs (1 at 3.61, 1 at 3.88 and 1 at 4.02 Å)", "Br2": "1 Ac at 3.03 Å, 1 K at 3.20 Å and 3 Cs (1 at 3.64, 1 at 3.88 and 1 at 4.10 Å)", "Br3": "1 Ac at 3.01 Å, 1 K at 3.16 Å and 2 Cs at 3.61 and 3.62 Å"}, "lowest_mixture_of_other_formulas": [{"formula": "Cs2AcBr5", "space_group": "Pnma", "share_of_atoms": 0.8, "formation_energy_eV_per_atom": -2.255, "structure_is_by_analogy": true}, {"formula": "KBr", "space_group": "Fm-3m", "share_of_atoms": 0.2, "formation_energy_eV_per_atom": -1.979, "structure_is_from": "the Materials Project"}], "energy_above_that_mixture_meV_per_atom": 45}, "structure": {"cell": {"a": 8.011, "b": 8.806, "c": 14.229, "beta": 123.12}, "sites": [["Cs", "4e", 0.2189, 0.0811, 0.751], ["K", "2a", 0, 0, 0], ["Ac", "2d", 0.5, 0, 0.5], ["Br", "4e", 0.1419, 0.1818, 0.454], ["Br", "4e", 0.2744, 0.7041, 0.4509], ["Br", "4e", 0.3521, 0.0254, 0.2551]], "relaxed_in": "r²SCAN+rVV10", "before_relaxation": {"source": "a calculated one from the Alexandria database", "space_group": "P2_1/c", "cell": {"a": 8.478, "b": 8.883, "c": 14.655, "beta": 124.28}, "sites": [["Cs", "4e", 0.2237, 0.065, 0.7466], ["K", "2a", 0, 0, 0], ["Ac", "2d", 0.5, 0, 0.5], ["Br", "4e", 0.1649, 0.1922, 0.4527], ["Br", "4e", 0.2555, 0.7186, 0.4438], ["Br", "4e", 0.3619, 0.0354, 0.2596]]}}, "notes_on_the_results": {"notes": ["DFT reaches this structure both by itself and after a learned potential has taken the relaxation's first steps. No distortion of lower symmetry was looked for, except any that an order of spins or orbitals brings, so the crystal may be unstable against one.", "Another structure of this formula, one built by analogy with a form of Cs₂KPrBr₆, in space group Fm-3m, lies 45 meV per atom above the crystal.", "No moments survive from a start with parallel spins.", "The band gap is indirect, from a point near k = (0, 0.42, 0) to Γ. At their nearest, the two edges' k-points lie 0.30 Å⁻¹ apart. The least direct gap lies at Γ. Here k is in the reciprocal axes of the conventional cell."]}, "run_times": {"relaxation_and_ground_state": ["The learned potential PET-MAD, first guess at the structure, which DFT may not use (20 atoms): 6 s on 4 vCPUs (AMD EPYC).", "r²SCAN+rVV10 single point, 2 runs (20 atoms, 12 k-points, spin-polarised): 68 s to 1.9 min each on 16 vCPUs (Intel Xeon).", "r²SCAN+rVV10 single point (20 atoms, 8 k-points): 62 s on 4 vCPUs (Intel Xeon).", "r²SCAN+rVV10 relaxation, 3 runs (20 atoms): from 58 s (60 k-points, 2 steps) to 2.1 min (8 k-points, 6 steps) on 16 vCPUs (Intel Xeon), summing to 5.1 min.", "r²SCAN+rVV10 single point with band energies, 3 runs (20 atoms, 12 k-points): from 22 s (bands at 16 k-points) to 53 s (bands at 56 k-points) on 16 vCPUs (Intel Xeon), summing to 1.7 min.", "r²SCAN+rVV10+SOC single point with band energies, 2 runs (20 atoms, 8 k-points): 3.6 min (bands at 12 k-points) and 20 min (with a search for the band edges over many further k-points) on 16 vCPUs (Intel Xeon).", "Together these used 9.1 vCPU-hours."]}}